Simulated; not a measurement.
{"formula": "Rb3AcO3", "space_group": "Imma", "property": "relaxed structure and formation energy", "method": {"name": "r²SCAN+rVV10", "program": "dft", "known_error": "On compounds with a large volume per atom in our tests, it missed measured formation enthalpies by 0.06 eV per atom and volumes by 1.7% on average."}, "notes": ["A learned potential took the relaxation's first steps, and DFT finished it. No distortion of lower symmetry was looked for, except any that an order of spins or orbitals brings, so the crystal may be unstable against one.", "The values with spin–orbit coupling rest on a further run, with no atom moved. All the others leave it out.", "The hull is built from a list of measured and predicted phases of these elements, in the same method. Most of those were relaxed by a learned potential and then loosely by DFT, which in a few left the potential's cell as it was.", "A label such as Rb1 counts that element's sites, in the structure's order.", "The formation energy is relative to bcc Rb, fcc Ac and O₂ molecules.", "Actinium has no stable isotope, so this crystal is radioactive.", "With spin–orbit coupling a gap in r²SCAN+rVV10 is usually too narrow, so it needn't be nearer the real one than the gap without."], "caution": "Some of these results are doubtful; see the notes after them.", "values": {"formation_energy_eV_per_atom": -2.034, "energy_above_hull_meV_per_atom": 47, "cohesive_energy_eV_per_atom": 4.16, "band_gap_eV": 1.09, "gap_is_direct": true, "least_direct_gap_eV": 1.09, "density_g_per_cm3": 5.1, "volume_Å3_per_atom": 24.72, "magnetic_order": "none", "formation_energy_with_spin_orbit_eV_per_atom": -2.037, "band_gap_with_spin_orbit_eV": 0.89, "least_direct_gap_with_spin_orbit_eV": 0.89, "dimensions_of_bonding": 3, "is_polar": false, "nearest_neighbours_Å": {"Ac–O": 2.34, "Rb–O": 2.74}, "neighbours": {"Rb1": "5 O (1 at 2.82 and 4 at 3.01 Å) [distorted RbO₅ square pyramid]", "Rb2": "4 O (2 at 2.74 and 2 at 2.93 Å) [RbO₄, with angles of 80, 93, 100 and 180°]", "Ac": "5 O (1 at 2.34 and 4 at 2.51 Å) [AcO₅ square pyramid]", "O1": "1 Ac at 2.34 Å and 5 Rb (4 at 2.74 and 1 at 2.82 Å)", "O2": "2 Ac at 2.51 Å (99° apart) and 4 Rb (2 at 2.93 and 2 at 3.01 Å)"}, "shortest_distances_of_other_pairs_Å": {"Rb–Ac": 3.75, "Rb–Rb": 3.76, "Ac–Ac": 3.83}, "lowest_mixture_of_other_formulas": [{"formula": "RbAcO2", "space_group": "R-3m", "share_of_atoms": 0.571, "formation_energy_eV_per_atom": -2.8, "structure_is_by_analogy": true}, {"formula": "Rb2O", "space_group": "Fm-3m", "share_of_atoms": 0.429, "formation_energy_eV_per_atom": -1.123, "structure_is_from": "the Materials Project"}], "energy_above_that_mixture_meV_per_atom": 47}, "structure": {"cell": {"a": 7.542, "b": 7.898, "c": 11.62}, "sites": [["Rb", "4e", 0, 0.25, 0.2222], ["Rb", "8f", 0.2502, 0, 0], ["Ac", "4e", 0, 0.25, 0.7788], ["O", "4e", 0, 0.25, 0.9799], ["O", "8g", 0.25, 0.5444, 0.25]], "relaxed_in": "r²SCAN+rVV10", "before_relaxation": {"source": "a calculated one from the Alexandria database", "space_group": "Imma", "cell": {"a": 7.614, "b": 8.058, "c": 11.941}, "sites": [["Rb", "4e", 0, 0.25, 0.2206], ["Rb", "8f", 0.2472, 0, 0], ["Ac", "4e", 0, 0.25, 0.7806], ["O", "4e", 0, 0.25, 0.9784], ["O", "8g", 0.25, 0.5485, 0.25]]}}, "notes_on_the_results": {"notes": ["Through its 5 O, Ac shares edges with 2 Ac. That count leaves out Rb.", "Another structure of this formula, one built by analogy in space group P2_1/c, lies 65 meV per atom above the crystal.", "No moments survive from a start with parallel spins.", "The band gap is direct, at Γ.", "At its size, the gap in r²SCAN+rVV10 is typically 20 to 40% too narrow, by our tests, and can be under half the real one."]}, "run_times": {"relaxation_and_ground_state": ["The learned potential PET-MAD, first guess at the structure, which DFT may not use (14 atoms): 12 s on 4 vCPUs (AMD EPYC).", "r²SCAN+rVV10 single point, 3 runs (14 atoms): from 33 s (16 k-points) to 2.7 min (3×3×3 k-mesh, spin-polarised) on 4 vCPUs (Intel Xeon), summing to 4.0 min.", "r²SCAN+rVV10 relaxation (14 atoms, 48 k-points, 9 steps): 2.0 min on 16 vCPUs (Intel Xeon).", "r²SCAN+rVV10 single point with band energies (14 atoms, 3×3×3 k-mesh, bands at 45 k-points): 15 s on 16 vCPUs (Intel Xeon).", "r²SCAN+rVV10 single point with band energies (14 atoms, 3×3×3 k-mesh, bands at 11 k-points): 41 s on 4 vCPUs (Intel Xeon).", "r²SCAN+rVV10+SOC single point with band energies, 2 runs (14 atoms, 16 k-points): 64 s (bands at 10 k-points) and 2.2 min (with a search for the band edges over many further k-points) on 16 vCPUs.", "Together these used 1.8 vCPU-hours."]}}